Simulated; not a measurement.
{"formula": "OsCd2H6", "space_group": "Fm-3m", "property": "refractive index and optical absorption", "method": {"name": "r²SCAN by independent particles, moved to HSE06's gap, without excitons, local fields, phonons or spin–orbit coupling", "program": "dft", "known_error": "In our tests on 54 crystals with direct gaps over 1.2 eV, it missed the refractive index measured below the gap by 3% on average, while Abbe numbers were about a quarter too high, and absorption near the edge was often only half the measured."}, "notes": ["If this gap lies between the filled and the empty d levels of Os, excitations within that shell can absorb light far below it.", "The onsets share the error of HSE06's gap. In our tests on 13 compounds of Ru, Rh or Os without moments, to which it gave under 2.3 eV, HSE06's gap was always wider than the measured one, by 0.35 eV on average.", "Coordinates of k are in the reciprocal axes of the conventional cell.", "The remaining notes are on the crystal's structure and ground state.", "The gap in r²SCAN is typically 20 to 30% too narrow, by our tests.", "With spin–orbit coupling a gap in r²SCAN is usually too narrow, so it needn't be nearer the real one than the gap without."], "caution": "Some of these results are doubtful; see the notes after them.", "values": {"refractive_index_at_long_wavelengths": 2.45, "electronic_permittivity": 6.01, "refractive_index_at_589_nm": 2.55, "abbe_number": 20, "onset_of_direct_absorption_at_1_per_μm_eV": 4.08, "onset_above_band_gap_eV": 0.41, "onset_of_direct_absorption_at_10_per_μm_eV": 4.09, "direct_absorption_at_589_nm_per_μm": 0, "efficiency_of_an_ideal_solar_cell_0.5_μm_thick_by_direct_absorption_percent": 0.0}, "structure": {"cell": {"a": 6.925}, "sites": [["Os", "4a", 0, 0, 0], ["Cd", "8c", 0.25, 0.25, 0.25], ["H", "24e", 0.2441, 0, 0]], "relaxed_in": "r²SCAN", "starting_structure": "a calculated one from the Open Quantum Materials Database"}, "ground_state": {"method": "r²SCAN", "program": "dft", "energy_above_hull_meV_per_atom": 0, "magnetic_order": "none"}, "notes_on_the_results": {"notes": ["Every transition is moved up by 0.72 eV, which makes the least direct gap 4.08 eV, as in HSE06. The band gap in HSE06 is 3.66 eV, and without phonons nothing is absorbed between the two.", "The transition across r²SCAN's least direct gap, at a point near k = (0.48, 0.41, 0.41), is allowed: its Kane energy 2|p|²/m is 1.38 eV, as a mean over polarisations. Another strong transition lies only 0.11 eV higher, and isn't counted.", "Up to 11 eV, the mean ε₂, smoothed by 0.1 eV, has peaks of 9.0 at 5.9 eV, 9.0 at 6.6 eV and 12 at 8.2 eV.", "Spin–orbit coupling, which is left out, narrows the least direct gap by 0.13 eV, and may move the onsets by as much."]}, "run_times": {"this_property": ["HSE06 single point with band energies (9 atoms, 5×5×5 k-mesh, bands at 7 k-points): 5 s on 16 vCPUs (AMD EPYC).", "r²SCAN single point with independent-particle optics (9 atoms, 6×6×6 k-mesh, 58 bands, k·p interpolation between the k-points): 36 s on 4 vCPUs (Intel Xeon).", "r²SCAN single point with independent-particle optics (9 atoms, 6×6×6 k-mesh, 1 k-point for the optics, 19 empty bands): 8 s on 4 vCPUs (Intel Xeon).", "Together these used 4.3 vCPU-minutes."]}}